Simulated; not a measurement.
{"formula": "Ti4TaC5", "space_group": "I4/m", "property": "electric field gradients and quadrupole couplings", "method": {"name": "r²SCAN", "program": "dft", "known_error": "In our tests on 74 crystals, 83 quadrupole couplings of various elements lay typically 10% from the measured ones, and within 25% four times in five, though small ones can be far off."}, "notes": ["The gradients are for atoms at rest. Vzz is the tensor's principal value of largest size. A coupling is the size of eQVzz/h, for the isotope's tabulated quadrupole moment Q (Stone, IAEA, INDC(NDS)-0833, 2021). A site's number counts its element's sites in the structure's order.", "Spin–orbit coupling is left out, which can move the gradients at and beside Ta. In our tests it moved some heavy elements' by next to nothing, and Bi's in Bi₂Se₃ by over half."], "caution": "Some of these results are doubtful; see the notes after them.", "values": {"sites": {"Ti": {"Vzz_1e21_V_per_m2": -0.25, "asymmetry": 0.11, "Vzz_axis": "at right angles to c", "isotope": "49Ti", "quadrupole_coupling_size_MHz": 1.47, "highest_NQR_line_MHz": 0.316}, "Ta": {"Vzz_1e21_V_per_m2": -1.24, "asymmetry": 0.0, "isotope": "181Ta", "quadrupole_coupling_size_MHz": 95.1, "highest_NQR_line_MHz": 20.4}, "C1": {"Vzz_1e21_V_per_m2": -0.6, "asymmetry": 0.0}, "C2": {"Vzz_1e21_V_per_m2": -0.3, "asymmetry": 0.15}}}, "structure": {"cell": {"a": 6.889, "c": 4.36}, "sites": [["Ti", "8h", 0.1986, 0.4009, 0], ["Ta", "2a", 0, 0, 0], ["C", "2b", 0, 0, 0.5], ["C", "8h", 0.1, 0.6985, 0]], "relaxed_in": "r²SCAN", "starting_structure": "a guess, made by putting other elements into another crystal's structure, and relaxing or resizing it with learned potentials"}, "ground_state": {"method": "r²SCAN", "program": "dft", "energy_above_hull_meV_per_atom": 0, "magnetic_order": "none"}, "notes_on_the_results": {"notes": ["At Ti, a coarser mesh of k-points changes the gradient by 7%.", "Among the atoms of Ti, Vzz lies along 2 different directions.", "At Ta, C1 and C2, a coarser mesh of k-points may change the gradient by up to a quarter, or by 0.04 × 10²¹ V/m² where it is small."]}, "run_times": {"this_property": ["r²SCAN single point with electric field gradients, 2 runs (10 atoms): 7 s (2,048 k-points) and 11 s (4,000 k-points) on 16 vCPUs (AMD EPYC)."]}}